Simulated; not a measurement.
{"material": "amorphous Ga₀.₆Ge₀.₄O₁.₇ on GaN", "family": "amorphous insulators on GaN and silicon carbide", "design": {"channel": "GaN", "host": "Ga", "guest": "Ge", "share": 0.4, "nitrogen": 0}, "what": "one periodic stack of amorphous Ga₀.₆Ge₀.₄O₁.₇ and GaN(0001), with two interfaces", "formula": "Ga148Ge19H18N120O89", "method": "Quenched from the melt with the learned potential PET-MAD, and partly relaxed in r²SCAN with the channel's inner planes held. The barriers use this stack's line-up, HSE06 edges for the channel, and dielectric-dependent PBE0 edges for the vibrating glass. The channel is two mirrored halves, whose backs are capped with hydrogen and face each other across a gap.", "check_against_measurements": {"summary": "Barriers for holes were compared with 18 photoemission values from three groups, mostly of simple oxides on GaN. A change of insulator within one group's values was 0.63 eV off, against 1.03 eV for predicting no change, but among the metal oxides alone it was hardly better than predicting no change. Barriers for electrons failed the same check (1.6 eV off, no better than no change), and oxynitrides, the interface's own dipole and the other properties are unchecked.", "properties": {"barrier for holes": {"bar": "missed, with an error in a change of 0.63 eV, where 0.5 was allowed and predicting no change gives 1.03", "least_change_taken_as_resolved": "0.65 eV"}}, "failed": {"barrier for electrons": "an error in a change of 1.63 eV, against a bar of 0.50 and 1.60 for predicting no change"}}, "known_limit": "Against 12 measured cases on GaN and SiC, ten of this method's conduction edges were within about 0.8 eV, as often high as low. MgO's was about 3 eV too low, and that of an oxide of Al and Ti 1.5 eV too high. So a change in the barrier for electrons between insulators was no better than predicting none.", "caveats": ["By our own rule, a cell is partly crystallised if its cations' strongest Bragg peak is over half a perfect crystal's. Glassy ones have 0.15 to 0.4 of it, and some lie between.", "The hybrid's gaps of these glasses can miss those of real films by about 2 eV either way. Silica's is 9.9 eV against a measured 8.9 (Afanas'ev and Stesmans, 2000), and MgO's barriers on GaN are 2.3 eV for holes and 0.1 for electrons, against a measured 1.2 and 2.8 (Supardan and colleagues, 2019)."], "against_photoemission": "This very pair wasn't compared. In the check's Ga₂O₃ on GaN, the insulator's conduction edge over the channel's valence edge is 0.38 eV below one group's measured value, and the barrier for holes is within 0.1 eV of one group's measured value. This design may miss by another amount.", "quench_ps": 13.8, "partly_crystallised": false, "strongest_bragg_peak_of_the_cations": 0.196, "barriers_ev": {"electrons": 1.224, "holes": 1.299}, "r2scan_gap_at_one_k_point_ev": 2.026, "largest_force_left_ev_angstrom": 0.041, "structure_from_learned_potential": {"lattice_angstrom": [[9.567, 5.524, 0.0], [-9.567, 5.524, 0.0], [0.0, 0.0, 48.313]], "sites_fractional": [["Ga", 0.0018, 0.5021, 0.5797], ["Ga", 0.1694, 0.8374, 0.5803], ["Ga", 0.008, 0.0088, 0.5802], ["Ga", 0.176, 0.3405, 0.5825], ["Ga", 0.3407, 0.6662, 0.5816], ["Ga", 0.3355, 0.1689, 0.5803], ["Ga", 0.5013, 0.5006, 0.5793], ["Ga", 0.6758, 0.8429, 0.5804], ["Ga", 0.4975, 0.0023, 0.5806], ["Ga", 0.6692, 0.3391, 0.581], ["Ga", 0.8379, 0.6718, 0.5798], ["Ga", 0.8363, 0.1688, 0.5803], ["N", 0.1731, 0.6692, 0.5687], ["N", 0.3339, 0.0014, 0.5666], ["N", 0.1723, 0.1748, 0.567], ["N", 0.3372, 0.5032, 0.5667], ["N", 0.5035, 0.8368, 0.5681], ["N", 0.5026, 0.3344, 0.567], ["N", 0.6699, 0.6717, 0.568], ["N", 0.84, 0.006, 0.5666], ["N", 0.6673, 0.1689, 0.5684], ["N", 0.8365, 0.5045, 0.5665], ["N", 0.0035, 0.8388, 0.5674], ["N", 0.0059, 0.3365, 0.5683], ["Ga", 0.168, 0.6671, 0.5275], ["Ga", 0.3334, 0.0003, 0.5267], ["Ga", 0.1675, 0.1682, 0.5271], ["Ga", 0.3331, 0.5, 0.5268], ["Ga", 0.5002, 0.8336, 0.5274], ["Ga", 0.5003, 0.3329, 0.5269], ["Ga", 0.6671, 0.6675, 0.5271], ["Ga", 0.8343, 0.0008, 0.5267], ["Ga", 0.6666, 0.1669, 0.5274], ["Ga", 0.8334, 0.5003, 0.5267], ["Ga", 0.0005, 0.8343, 0.5269], ["Ga", 0.0015, 0.3336, 0.5275], ["N", 0.0, 0.5, 0.5137], ["N", 0.1667, 0.8333, 0.5137], ["N", 0.0, 0.0, 0.5137], ["N", 0.1667, 0.3333, 0.5137], ["N", 0.3333, 0.6667, 0.5137], ["N", 0.3333, 0.1667, 0.5137], ["N", 0.5, 0.5, 0.5137], ["N", 0.6667, 0.8333, 0.5137], ["N", 0.5, 0.0, 0.5137], ["N", 0.6667, 0.3333, 0.5137], ["N", 0.8333, 0.6667, 0.5137], ["N", 0.8333, 0.1667, 0.5137], ["Ga", 0.0, 0.5, 0.4732], ["Ga", 0.1667, 0.8333, 0.4732], ["Ga", 0.0, 0.0, 0.4732], ["Ga", 0.1667, 0.3333, 0.4732], ["Ga", 0.3333, 0.6667, 0.4732], ["Ga", 0.3333, 0.1667, 0.4732], ["Ga", 0.5, 0.5, 0.4732], ["Ga", 0.6667, 0.8333, 0.4732], ["Ga", 0.5, 0.0, 0.4732], ["Ga", 0.6667, 0.3333, 0.4732], ["Ga", 0.8333, 0.6667, 0.4732], ["Ga", 0.8333, 0.1667, 0.4732], ["N", 0.1667, 0.6667, 0.46], ["N", 0.3333, 1.0, 0.46], ["N", 0.1667, 0.1667, 0.46], ["N", 0.3333, 0.5, 0.46], ["N", 0.5, 0.8333, 0.46], ["N", 0.5, 0.3333, 0.46], ["N", 0.6667, 0.6667, 0.46], ["N", 0.8333, 1.0, 0.46], ["N", 0.6667, 0.1667, 0.46], ["N", 0.8333, 0.5, 0.46], ["N", 0.0, 0.8333, 0.46], ["N", 1.0, 0.3333, 0.46], ["Ga", 0.1667, 0.6667, 0.4195], ["Ga", 0.3333, 1.0, 0.4195], ["Ga", 0.1667, 0.1667, 0.4195], ["Ga", 0.3333, 0.5, 0.4195], ["Ga", 0.5, 0.8333, 0.4195], ["Ga", 0.5, 0.3333, 0.4195], ["Ga", 0.6667, 0.6667, 0.4195], ["Ga", 0.8333, 1.0, 0.4195], ["Ga", 0.6667, 0.1667, 0.4195], ["Ga", 0.8333, 0.5, 0.4195], ["Ga", 0.0, 0.8333, 0.4195], ["Ga", 1.0, 0.3333, 0.4195], ["N", 0.0, 0.5, 0.4062], ["N", 0.1667, 0.8333, 0.4062], ["N", 0.0, 0.0, 0.4062], ["N", 0.1667, 0.3333, 0.4062], ["N", 0.3333, 0.6667, 0.4062], ["N", 0.3333, 0.1667, 0.4062], ["N", 0.5, 0.5, 0.4062], ["N", 0.6667, 0.8333, 0.4062], ["N", 0.5, 0.0, 0.4062], ["N", 0.6667, 0.3333, 0.4062], ["N", 0.8333, 0.6667, 0.4062], ["N", 0.8333, 0.1667, 0.4062], ["Ga", 0.0, 0.5, 0.3657], ["Ga", 0.1667, 0.8333, 0.3657], ["Ga", 0.0, 0.0, 0.3657], ["Ga", 0.1667, 0.3333, 0.3657], ["Ga", 0.3333, 0.6667, 0.3657], ["Ga", 0.3333, 0.1667, 0.3657], ["Ga", 0.5, 0.5, 0.3657], ["Ga", 0.6667, 0.8333, 0.3657], ["Ga", 0.5, 0.0, 0.3657], ["Ga", 0.6667, 0.3333, 0.3657], ["Ga", 0.8333, 0.6667, 0.3657], ["Ga", 0.8333, 0.1667, 0.3657], ["N", 0.1667, 0.6667, 0.3525], ["N", 0.3333, 1.0, 0.3525], ["N", 0.1667, 0.1667, 0.3525], ["N", 0.3333, 0.5, 0.3525], ["N", 0.5, 0.8333, 0.3525], ["N", 0.5, 0.3333, 0.3525], ["N", 0.6667, 0.6667, 0.3525], ["N", 0.8333, 1.0, 0.3525], ["N", 0.6667, 0.1667, 0.3525], ["N", 0.8333, 0.5, 0.3525], ["N", 0.0, 0.8333, 0.3525], ["N", 1.0, 0.3333, 0.3525], ["H", 0.3333, 1.0, 0.3314], ["H", 0.1667, 0.1667, 0.3314], ["H", 0.3333, 0.5, 0.3314], ["H", 0.5, 0.8333, 0.3314], ["H", 0.6667, 0.6667, 0.3314], ["H", 0.6667, 0.1667, 0.3314], ["H", 0.8333, 0.5, 0.3314], ["H", 0.0, 0.8333, 0.3314], ["H", 1.0, 0.3333, 0.3314], ["Ga", 0.0059, 0.5006, 0.9996], ["Ga", 0.1695, 0.8353, 0.0003], ["Ga", 0.9944, 0.001, 0.9993], ["Ga", 0.1709, 0.3316, 0.9999], ["Ga", 0.333, 0.6692, 0.9996], ["Ga", 0.3289, 0.1609, 0.0003], ["Ga", 0.4985, 0.5038, 0.0011], ["Ga", 0.6678, 0.8354, 0.0005], ["Ga", 0.4996, 0.0023, 0.0021], ["Ga", 0.6648, 0.3328, 0.0017], ["Ga", 0.8367, 0.6655, 0.9988], ["Ga", 0.8368, 0.1751, 0.0025], ["N", 0.1671, 0.6675, 0.0134], ["N", 0.3328, 0.0002, 0.0148], ["N", 0.1632, 0.1621, 0.0136], ["N", 0.3324, 0.5022, 0.0132], ["N", 0.5006, 0.8346, 0.0133], ["N", 0.4945, 0.3329, 0.013], ["N", 0.67, 0.669, 0.0134], ["N", 0.8316, 0.0031, 0.0132], ["N", 0.6669, 0.1683, 0.0146], ["N", 0.8371, 0.4982, 0.0131], ["N", 0.0001, 0.836, 0.0117], ["N", 0.0076, 0.3364, 0.0139], ["Ga", 0.1668, 0.6666, 0.0536], ["Ga", 0.3329, 0.0, 0.0544], ["Ga", 0.1661, 0.1659, 0.0537], ["Ga", 0.3329, 0.5003, 0.0537], ["Ga", 0.5, 0.8332, 0.0537], ["Ga", 0.4987, 0.333, 0.0537], ["Ga", 0.6677, 0.6671, 0.0536], ["Ga", 0.8334, 0.0001, 0.0539], ["Ga", 0.6666, 0.1668, 0.0545], ["Ga", 0.8346, 0.5002, 0.0535], ["Ga", 0.0001, 0.8338, 0.053], ["Ga", 0.0019, 0.3346, 0.054], ["N", 0.0, 0.5, 0.067], ["N", 0.1667, 0.8333, 0.067], ["N", 0.0, 0.0, 0.067], ["N", 0.1667, 0.3333, 0.067], ["N", 0.3333, 0.6667, 0.067], ["N", 0.3333, 0.1667, 0.067], ["N", 0.5, 0.5, 0.067], ["N", 0.6667, 0.8333, 0.067], ["N", 0.5, 0.0, 0.067], ["N", 0.6667, 0.3333, 0.067], ["N", 0.8333, 0.6667, 0.067], ["N", 0.8333, 0.1667, 0.067], ["Ga", 0.0, 0.5, 0.1075], ["Ga", 0.1667, 0.8333, 0.1075], ["Ga", 0.0, 0.0, 0.1075], ["Ga", 0.1667, 0.3333, 0.1075], ["Ga", 0.3333, 0.6667, 0.1075], ["Ga", 0.3333, 0.1667, 0.1075], ["Ga", 0.5, 0.5, 0.1075], ["Ga", 0.6667, 0.8333, 0.1075], ["Ga", 0.5, 0.0, 0.1075], ["Ga", 0.6667, 0.3333, 0.1075], ["Ga", 0.8333, 0.6667, 0.1075], ["Ga", 0.8333, 0.1667, 0.1075], ["N", 0.1667, 0.6667, 0.1208], ["N", 0.3333, 1.0, 0.1208], ["N", 0.1667, 0.1667, 0.1208], ["N", 0.3333, 0.5, 0.1208], ["N", 0.5, 0.8333, 0.1208], ["N", 0.5, 0.3333, 0.1208], ["N", 0.6667, 0.6667, 0.1208], ["N", 0.8333, 1.0, 0.1208], ["N", 0.6667, 0.1667, 0.1208], ["N", 0.8333, 0.5, 0.1208], ["N", 0.0, 0.8333, 0.1208], ["N", 1.0, 0.3333, 0.1208], ["Ga", 0.1667, 0.6667, 0.1613], ["Ga", 0.3333, 1.0, 0.1613], ["Ga", 0.1667, 0.1667, 0.1613], ["Ga", 0.3333, 0.5, 0.1613], ["Ga", 0.5, 0.8333, 0.1613], ["Ga", 0.5, 0.3333, 0.1613], ["Ga", 0.6667, 0.6667, 0.1613], ["Ga", 0.8333, 1.0, 0.1613], ["Ga", 0.6667, 0.1667, 0.1613], ["Ga", 0.8333, 0.5, 0.1613], ["Ga", 0.0, 0.8333, 0.1613], ["Ga", 1.0, 0.3333, 0.1613], ["N", 0.0, 0.5, 0.1745], ["N", 0.1667, 0.8333, 0.1745], ["N", 0.0, 0.0, 0.1745], ["N", 0.1667, 0.3333, 0.1745], ["N", 0.3333, 0.6667, 0.1745], ["N", 0.3333, 0.1667, 0.1745], ["N", 0.5, 0.5, 0.1745], ["N", 0.6667, 0.8333, 0.1745], ["N", 0.5, 0.0, 0.1745], ["N", 0.6667, 0.3333, 0.1745], ["N", 0.8333, 0.6667, 0.1745], ["N", 0.8333, 0.1667, 0.1745], ["Ga", 0.0, 0.5, 0.215], ["Ga", 0.1667, 0.8333, 0.215], ["Ga", 0.0, 0.0, 0.215], ["Ga", 0.1667, 0.3333, 0.215], ["Ga", 0.3333, 0.6667, 0.215], ["Ga", 0.3333, 0.1667, 0.215], ["Ga", 0.5, 0.5, 0.215], ["Ga", 0.6667, 0.8333, 0.215], ["Ga", 0.5, 0.0, 0.215], ["Ga", 0.6667, 0.3333, 0.215], ["Ga", 0.8333, 0.6667, 0.215], ["Ga", 0.8333, 0.1667, 0.215], ["N", 0.1667, 0.6667, 0.2283], ["N", 0.3333, 1.0, 0.2283], ["N", 0.1667, 0.1667, 0.2283], ["N", 0.3333, 0.5, 0.2283], ["N", 0.5, 0.8333, 0.2283], ["N", 0.5, 0.3333, 0.2283], ["N", 0.6667, 0.6667, 0.2283], ["N", 0.8333, 1.0, 0.2283], ["N", 0.6667, 0.1667, 0.2283], ["N", 0.8333, 0.5, 0.2283], ["N", 0.0, 0.8333, 0.2283], ["N", 1.0, 0.3333, 0.2283], ["H", 0.3333, 1.0, 0.2494], ["H", 0.1667, 0.1667, 0.2494], ["H", 0.3333, 0.5, 0.2494], ["H", 0.5, 0.8333, 0.2494], ["H", 0.6667, 0.6667, 0.2494], ["H", 0.6667, 0.1667, 0.2494], ["H", 0.8333, 0.5, 0.2494], ["H", 0.0, 0.8333, 0.2494], ["H", 1.0, 0.3333, 0.2494], ["Ga", 0.2162, 0.6925, 0.9371], ["Ge", 0.3877, 0.5093, 0.6431], ["O", 0.8277, 0.2085, 0.8718], ["O", 0.4936, 0.7294, 0.8193], ["O", 0.5117, 0.3435, 0.7612], ["O", 0.1073, 0.2128, 0.8632], ["Ga", 0.6583, 0.7816, 0.7424], ["Ga", 0.6462, 0.1949, 0.9416], ["O", 0.7775, 0.775, 0.7147], ["Ga", 0.657, 0.5006, 0.9506], ["Ga", 0.9399, 0.0875, 0.6949], ["O", 0.9997, 0.7862, 0.7591], ["Ge", 0.1614, 0.8852, 0.7786], ["Ga", 0.9983, 0.6645, 0.6338], ["O", 0.984, 0.5007, 0.6181], ["O", 0.5825, 0.6204, 0.6587], ["O", 0.0179, 0.2652, 0.9197], ["O", 0.0144, 0.0448, 0.6176], ["O", 0.7089, 0.4019, 0.717], ["Ge", 0.9262, 0.7084, 0.8526], ["O", 0.4087, 0.4469, 0.7991], ["O", 0.038, 0.6314, 0.7943], ["Ge", 0.827, 0.3654, 0.8602], ["Ga", 0.5153, 0.8454, 0.6309], ["Ga", 0.8571, 0.5163, 0.8052], ["O", 0.5317, 0.7442, 0.7117], ["O", 0.0304, 0.03, 0.7214], ["O", 0.3926, 0.6616, 0.6196], ["Ga", 0.0203, 0.2865, 0.8809], ["O", 0.454, 0.9663, 0.6189], ["Ge", 0.4772, 0.843, 0.8431], ["Ge", 0.1551, 0.7499, 0.6939], ["O", 0.0747, 0.6544, 0.6653], ["Ge", 0.9578, 0.3479, 0.9417], ["Ge", 0.4714, 0.4802, 0.7648], ["O", 0.8053, 0.4788, 0.7677], ["O", 0.8291, 0.6369, 0.9617], ["O", 0.5164, 0.532, 0.9625], ["O", 0.3077, 0.1345, 0.6172], ["Ga", 0.7997, 0.9908, 0.9387], ["O", 0.2076, 0.8334, 0.9635], ["Ga", 0.301, 0.9799, 0.638], ["O", 0.2742, 0.103, 0.9626], ["O", 0.6862, 0.9435, 0.7565], ["O", 0.3019, 0.0642, 0.8662], ["O", 0.2239, 0.363, 0.6202], ["Ga", 0.7222, 0.7898, 0.8779], ["Ga", 0.1467, 0.6387, 0.8804], ["O", 0.8545, 0.5441, 0.8727], ["O", 0.3235, 0.8904, 0.6724], ["Ge", 0.6593, 0.34, 0.7503], ["O", 0.4758, 0.1494, 0.9211], ["Ga", 0.9541, 0.8116, 0.7224], ["O", 0.0202, 0.4499, 0.8691], ["O", 0.8434, 0.6714, 0.6187], ["O", 0.4982, 0.0442, 0.9652], ["Ga", 0.6736, 0.5359, 0.6364], ["O", 0.8355, 0.6495, 0.8221], ["O", 0.0593, 0.6635, 0.9134], ["Ge", 0.3792, 0.2226, 0.6782], ["O", 0.4258, 0.3013, 0.8855], ["O", 0.621, 0.6137, 0.8635], ["O", 0.1684, 0.1062, 0.9138], ["O", 0.3153, 0.5535, 0.6723], ["O", 0.1974, 0.311, 0.9628], ["Ge", 0.1879, 0.6299, 0.7822], ["O", 0.1507, 0.8993, 0.7092], ["O", 0.8421, 0.1466, 0.7155], ["O", 0.3449, 0.3396, 0.661], ["O", 0.9751, 0.0325, 0.9598], ["Ga", 0.3526, 0.5758, 0.7091], ["O", 0.7921, 0.9424, 0.9025], ["O", 0.03, 0.1753, 0.6627], ["O", 0.8154, 0.3022, 0.6698], ["Ga", 0.8334, 0.3357, 0.633], ["O", 0.5296, 0.0359, 0.8749], ["Ge", 0.4763, 0.1559, 0.883], ["O", 0.7714, 0.5279, 0.6659], ["O", 0.1517, 0.8281, 0.6188], ["O", 0.8108, 0.3616, 0.8247], ["Ga", 0.2509, 0.9226, 0.8397], ["O", 0.1466, 0.9329, 0.8118], ["Ga", 0.2326, 0.1829, 0.8792], ["Ga", 0.8739, 0.5535, 0.9128], ["Ga", 0.3806, 0.6034, 0.8854], ["Ga", 0.979, 0.5985, 0.7506], ["O", 0.5372, 0.014, 0.7149], ["Ga", 0.5998, 0.46, 0.8793], ["Ge", 0.448, 0.8702, 0.6937], ["O", 0.6237, 0.6407, 0.7648], ["O", 0.3293, 0.8672, 0.919], ["Ge", 0.6918, 0.0733, 0.7355], ["O", 0.1126, 0.544, 0.7509], ["O", 0.6951, 0.0739, 0.9254], ["O", 0.5407, 0.2412, 0.672], ["O", 0.5548, 0.8642, 0.6675], ["O", 0.337, 0.4847, 0.8556], ["O", 0.689, 0.3635, 0.6188], ["O", 0.3417, 0.7307, 0.8667], ["Ga", 0.6655, 0.7732, 0.6816], ["O", 0.3538, 0.4782, 0.7394], ["O", 0.2222, 0.5409, 0.8072], ["Ge", 0.7141, 0.3685, 0.6823], ["O", 0.5308, 0.6798, 0.9089], ["O", 0.8381, 0.2167, 0.9653], ["O", 0.8217, 0.9375, 0.6707], ["O", 0.6389, 0.8918, 0.8605], ["O", 0.6922, 0.8933, 0.6178], ["O", 0.2916, 0.7245, 0.7101], ["Ge", 0.3744, 0.5501, 0.8218], ["Ga", 0.1779, 0.1866, 0.6388], ["O", 0.5054, 0.4832, 0.6173], ["O", 0.6374, 0.3324, 0.9638], ["Ge", 0.3452, 0.9899, 0.9434], ["O", 0.6444, 0.3142, 0.8721], ["O", 0.1076, 0.7515, 0.8556], ["O", 0.8391, 0.1813, 0.6189], ["O", 0.3538, 0.6797, 0.9613], ["O", 0.8287, 0.3711, 0.9241], ["O", 0.6698, 0.8421, 0.9615], ["O", 0.9046, 0.8263, 0.8714], ["O", 0.672, 0.1923, 0.7568], ["O", 0.2288, 0.5714, 0.9082], ["O", 0.2727, 0.8125, 0.7736], ["Ge", 0.1511, 0.1541, 0.946], ["Ga", 0.6896, 0.037, 0.8871], ["O", 0.2414, 0.0467, 0.7601], ["Ge", 0.2044, 0.0639, 0.7263], ["O", 0.4055, 0.9281, 0.8257], ["Ga", 0.5087, 0.6854, 0.9455], ["O", 0.6934, 0.5229, 0.9139], ["O", 0.0573, 0.5018, 0.9617], ["Ga", 0.869, 0.0435, 0.6377], ["O", 0.9838, 0.6534, 0.714], ["O", 0.2356, 0.0708, 0.6643], ["O", 0.3427, 0.2167, 0.7137]]}, "structure_after_r2scan": {"lattice_angstrom": [[9.567, 5.524, 0.0], [-9.567, 5.524, 0.0], [0.0, 0.0, 48.313]], "sites_fractional": [["Ga", 0.0001, 0.4986, 0.5795], ["Ga", 0.1685, 0.8353, 0.58], ["Ga", 0.0062, 0.0063, 0.5804], ["Ga", 0.1747, 0.3373, 0.5826], ["Ga", 0.339, 0.6635, 0.5815], ["Ga", 0.334, 0.1659, 0.5804], ["Ga", 0.4998, 0.4979, 0.5793], ["Ga", 0.6733, 0.8406, 0.5805], ["Ga", 0.4959, 0.9995, 0.581], ["Ga", 0.6675, 0.3364, 0.5813], ["Ga", 0.8351, 0.6682, 0.5803], ["Ga", 0.8351, 0.1663, 0.5806], ["N", 0.1714, 0.6667, 0.5686], ["N", 0.3332, 0.9992, 0.5665], ["N", 0.1709, 0.1719, 0.567], ["N", 0.3356, 0.5004, 0.5668], ["N", 0.5018, 0.8345, 0.568], ["N", 0.5014, 0.3317, 0.567], ["N", 0.6684, 0.6697, 0.5682], ["N", 0.8383, 0.0037, 0.5667], ["N", 0.6661, 0.1665, 0.5686], ["N", 0.8347, 0.502, 0.5666], ["N", 0.0011, 0.8357, 0.5676], ["N", 0.0048, 0.3335, 0.5682], ["Ga", 0.1678, 0.6668, 0.5275], ["Ga", 0.3335, 0.0002, 0.5267], ["Ga", 0.1674, 0.168, 0.5272], ["Ga", 0.3329, 0.4996, 0.5269], ["Ga", 0.5, 0.8335, 0.5274], ["Ga", 0.5002, 0.3325, 0.5269], ["Ga", 0.6671, 0.6674, 0.5273], ["Ga", 0.8342, 0.0007, 0.5268], ["Ga", 0.6663, 0.1667, 0.5276], ["Ga", 0.8331, 0.5001, 0.5267], ["Ga", 1.0, 0.8339, 0.5271], ["Ga", 0.0013, 0.333, 0.5275], ["N", 0.0, 0.5, 0.5137], ["N", 0.1667, 0.8333, 0.5137], ["N", 0.0, 0.0, 0.5137], ["N", 0.1667, 0.3333, 0.5137], ["N", 0.3333, 0.6667, 0.5137], ["N", 0.3333, 0.1667, 0.5137], ["N", 0.5, 0.5, 0.5137], ["N", 0.6667, 0.8333, 0.5137], ["N", 0.5, 0.0, 0.5137], ["N", 0.6667, 0.3333, 0.5137], ["N", 0.8333, 0.6667, 0.5137], ["N", 0.8333, 0.1667, 0.5137], ["Ga", 0.0, 0.5, 0.4732], ["Ga", 0.1667, 0.8333, 0.4732], ["Ga", 0.0, 0.0, 0.4732], ["Ga", 0.1667, 0.3333, 0.4732], ["Ga", 0.3333, 0.6667, 0.4732], ["Ga", 0.3333, 0.1667, 0.4732], ["Ga", 0.5, 0.5, 0.4732], ["Ga", 0.6667, 0.8333, 0.4732], ["Ga", 0.5, 0.0, 0.4732], ["Ga", 0.6667, 0.3333, 0.4732], ["Ga", 0.8333, 0.6667, 0.4732], ["Ga", 0.8333, 0.1667, 0.4732], ["N", 0.1667, 0.6667, 0.46], ["N", 0.3333, 1.0, 0.46], ["N", 0.1667, 0.1667, 0.46], ["N", 0.3333, 0.5, 0.46], ["N", 0.5, 0.8333, 0.46], ["N", 0.5, 0.3333, 0.46], ["N", 0.6667, 0.6667, 0.46], ["N", 0.8333, 1.0, 0.46], ["N", 0.6667, 0.1667, 0.46], ["N", 0.8333, 0.5, 0.46], ["N", 0.0, 0.8333, 0.46], ["N", 1.0, 0.3333, 0.46], ["Ga", 0.1667, 0.6667, 0.4195], ["Ga", 0.3333, 1.0, 0.4195], ["Ga", 0.1667, 0.1667, 0.4195], ["Ga", 0.3333, 0.5, 0.4195], ["Ga", 0.5, 0.8333, 0.4195], ["Ga", 0.5, 0.3333, 0.4195], ["Ga", 0.6667, 0.6667, 0.4195], ["Ga", 0.8333, 1.0, 0.4195], ["Ga", 0.6667, 0.1667, 0.4195], ["Ga", 0.8333, 0.5, 0.4195], ["Ga", 0.0, 0.8333, 0.4195], ["Ga", 1.0, 0.3333, 0.4195], ["N", 0.0, 0.5, 0.4062], ["N", 0.1667, 0.8333, 0.4062], ["N", 0.0, 0.0, 0.4062], ["N", 0.1667, 0.3333, 0.4062], ["N", 0.3333, 0.6667, 0.4062], ["N", 0.3333, 0.1667, 0.4062], ["N", 0.5, 0.5, 0.4062], ["N", 0.6667, 0.8333, 0.4062], ["N", 0.5, 0.0, 0.4062], ["N", 0.6667, 0.3333, 0.4062], ["N", 0.8333, 0.6667, 0.4062], ["N", 0.8333, 0.1667, 0.4062], ["Ga", 0.0, 0.5, 0.3657], ["Ga", 0.1667, 0.8333, 0.3657], ["Ga", 0.0, 0.0, 0.3657], ["Ga", 0.1667, 0.3333, 0.3657], ["Ga", 0.3333, 0.6667, 0.3657], ["Ga", 0.3333, 0.1667, 0.3657], ["Ga", 0.5, 0.5, 0.3657], ["Ga", 0.6667, 0.8333, 0.3657], ["Ga", 0.5, 0.0, 0.3657], ["Ga", 0.6667, 0.3333, 0.3657], ["Ga", 0.8333, 0.6667, 0.3657], ["Ga", 0.8333, 0.1667, 0.3657], ["N", 0.1667, 0.6667, 0.3525], ["N", 0.3333, 1.0, 0.3525], ["N", 0.1667, 0.1667, 0.3525], ["N", 0.3333, 0.5, 0.3525], ["N", 0.5, 0.8333, 0.3525], ["N", 0.5, 0.3333, 0.3525], ["N", 0.6667, 0.6667, 0.3525], ["N", 0.8333, 1.0, 0.3525], ["N", 0.6667, 0.1667, 0.3525], ["N", 0.8333, 0.5, 0.3525], ["N", 0.0, 0.8333, 0.3525], ["N", 1.0, 0.3333, 0.3525], ["H", 0.3333, 1.0, 0.3314], ["H", 0.1667, 0.1667, 0.3314], ["H", 0.3333, 0.5, 0.3314], ["H", 0.5, 0.8333, 0.3314], ["H", 0.6667, 0.6667, 0.3314], ["H", 0.6667, 0.1667, 0.3314], ["H", 0.8333, 0.5, 0.3314], ["H", 0.0, 0.8333, 0.3314], ["H", 1.0, 0.3333, 0.3314], ["Ga", 0.0027, 0.4972, 0.9995], ["Ga", 0.1665, 0.8328, 0.0002], ["Ga", 0.9932, 0.9989, 0.9989], ["Ga", 0.168, 0.3292, 0.9991], ["Ga", 0.3296, 0.6675, 0.9995], ["Ga", 0.326, 0.1587, 0.0001], ["Ga", 0.4954, 0.5036, 0.0012], ["Ga", 0.6661, 0.8349, 0.0002], ["Ga", 0.4967, 0.0009, 0.0012], ["Ga", 0.6612, 0.3315, 0.0014], ["Ga", 0.8347, 0.6639, 0.9983], ["Ga", 0.8354, 0.1699, 0.0019], ["N", 0.1639, 0.6648, 0.0134], ["N", 0.3307, 0.9984, 0.0147], ["N", 0.1617, 0.1611, 0.0135], ["N", 0.3287, 0.5003, 0.0131], ["N", 0.4981, 0.8336, 0.0131], ["N", 0.4919, 0.3321, 0.0129], ["N", 0.6685, 0.6683, 0.0131], ["N", 0.8304, 0.0002, 0.0135], ["N", 0.6662, 0.1673, 0.0136], ["N", 0.8342, 0.4963, 0.0129], ["N", 0.9978, 0.8335, 0.0117], ["N", 0.0041, 0.333, 0.0136], ["Ga", 0.1664, 0.6663, 0.0536], ["Ga", 0.3327, 0.9999, 0.0543], ["Ga", 0.1659, 0.1659, 0.0536], ["Ga", 0.3321, 0.4999, 0.0535], ["Ga", 0.4997, 0.8332, 0.0535], ["Ga", 0.4981, 0.3329, 0.0537], ["Ga", 0.6677, 0.6673, 0.0535], ["Ga", 0.8333, 0.9998, 0.0538], ["Ga", 0.6666, 0.1667, 0.054], ["Ga", 0.8342, 0.5, 0.0534], ["Ga", 0.9996, 0.8336, 0.0529], ["Ga", 0.0014, 0.334, 0.0538], ["N", 0.0, 0.5, 0.067], ["N", 0.1667, 0.8333, 0.067], ["N", 0.0, 0.0, 0.067], ["N", 0.1667, 0.3333, 0.067], ["N", 0.3333, 0.6667, 0.067], ["N", 0.3333, 0.1667, 0.067], ["N", 0.5, 0.5, 0.067], ["N", 0.6667, 0.8333, 0.067], ["N", 0.5, 0.0, 0.067], ["N", 0.6667, 0.3333, 0.067], ["N", 0.8333, 0.6667, 0.067], ["N", 0.8333, 0.1667, 0.067], ["Ga", 0.0, 0.5, 0.1075], ["Ga", 0.1667, 0.8333, 0.1075], ["Ga", 0.0, 0.0, 0.1075], ["Ga", 0.1667, 0.3333, 0.1075], ["Ga", 0.3333, 0.6667, 0.1075], ["Ga", 0.3333, 0.1667, 0.1075], ["Ga", 0.5, 0.5, 0.1075], ["Ga", 0.6667, 0.8333, 0.1075], ["Ga", 0.5, 0.0, 0.1075], ["Ga", 0.6667, 0.3333, 0.1075], ["Ga", 0.8333, 0.6667, 0.1075], ["Ga", 0.8333, 0.1667, 0.1075], ["N", 0.1667, 0.6667, 0.1208], ["N", 0.3333, 1.0, 0.1208], ["N", 0.1667, 0.1667, 0.1208], ["N", 0.3333, 0.5, 0.1208], ["N", 0.5, 0.8333, 0.1208], ["N", 0.5, 0.3333, 0.1208], ["N", 0.6667, 0.6667, 0.1208], ["N", 0.8333, 1.0, 0.1208], ["N", 0.6667, 0.1667, 0.1208], ["N", 0.8333, 0.5, 0.1208], ["N", 0.0, 0.8333, 0.1208], ["N", 1.0, 0.3333, 0.1208], ["Ga", 0.1667, 0.6667, 0.1613], ["Ga", 0.3333, 1.0, 0.1613], ["Ga", 0.1667, 0.1667, 0.1613], ["Ga", 0.3333, 0.5, 0.1613], ["Ga", 0.5, 0.8333, 0.1613], ["Ga", 0.5, 0.3333, 0.1613], ["Ga", 0.6667, 0.6667, 0.1613], ["Ga", 0.8333, 1.0, 0.1613], ["Ga", 0.6667, 0.1667, 0.1613], ["Ga", 0.8333, 0.5, 0.1613], ["Ga", 0.0, 0.8333, 0.1613], ["Ga", 1.0, 0.3333, 0.1613], ["N", 0.0, 0.5, 0.1745], ["N", 0.1667, 0.8333, 0.1745], ["N", 0.0, 0.0, 0.1745], ["N", 0.1667, 0.3333, 0.1745], ["N", 0.3333, 0.6667, 0.1745], ["N", 0.3333, 0.1667, 0.1745], ["N", 0.5, 0.5, 0.1745], ["N", 0.6667, 0.8333, 0.1745], ["N", 0.5, 0.0, 0.1745], ["N", 0.6667, 0.3333, 0.1745], ["N", 0.8333, 0.6667, 0.1745], ["N", 0.8333, 0.1667, 0.1745], ["Ga", 0.0, 0.5, 0.215], ["Ga", 0.1667, 0.8333, 0.215], ["Ga", 0.0, 0.0, 0.215], ["Ga", 0.1667, 0.3333, 0.215], ["Ga", 0.3333, 0.6667, 0.215], ["Ga", 0.3333, 0.1667, 0.215], ["Ga", 0.5, 0.5, 0.215], ["Ga", 0.6667, 0.8333, 0.215], ["Ga", 0.5, 0.0, 0.215], ["Ga", 0.6667, 0.3333, 0.215], ["Ga", 0.8333, 0.6667, 0.215], ["Ga", 0.8333, 0.1667, 0.215], ["N", 0.1667, 0.6667, 0.2283], ["N", 0.3333, 1.0, 0.2283], ["N", 0.1667, 0.1667, 0.2283], ["N", 0.3333, 0.5, 0.2283], ["N", 0.5, 0.8333, 0.2283], ["N", 0.5, 0.3333, 0.2283], ["N", 0.6667, 0.6667, 0.2283], ["N", 0.8333, 1.0, 0.2283], ["N", 0.6667, 0.1667, 0.2283], ["N", 0.8333, 0.5, 0.2283], ["N", 0.0, 0.8333, 0.2283], ["N", 1.0, 0.3333, 0.2283], ["H", 0.3333, 1.0, 0.2494], ["H", 0.1667, 0.1667, 0.2494], ["H", 0.3333, 0.5, 0.2494], ["H", 0.5, 0.8333, 0.2494], ["H", 0.6667, 0.6667, 0.2494], ["H", 0.6667, 0.1667, 0.2494], ["H", 0.8333, 0.5, 0.2494], ["H", 0.0, 0.8333, 0.2494], ["H", 1.0, 0.3333, 0.2494], ["Ga", 0.2105, 0.687, 0.9361], ["Ge", 0.3824, 0.5014, 0.6429], ["O", 0.8106, 0.2023, 0.8707], ["O", 0.4709, 0.7122, 0.818], ["O", 0.4914, 0.3244, 0.7582], ["O", 0.0838, 0.1937, 0.8618], ["Ga", 0.6401, 0.7641, 0.7422], ["Ga", 0.6232, 0.1959, 0.9392], ["O", 0.7595, 0.7613, 0.7142], ["Ga", 0.6462, 0.4999, 0.9509], ["Ga", 0.9264, 0.0772, 0.6955], ["O", 0.9732, 0.7581, 0.7585], ["Ge", 0.1337, 0.8561, 0.7791], ["Ga", 0.9983, 0.6609, 0.6327], ["O", 0.9795, 0.4946, 0.6176], ["O", 0.5733, 0.6195, 0.6571], ["O", 0.0058, 0.2593, 0.9176], ["O", 0.0105, 0.0416, 0.6177], ["O", 0.7307, 0.3891, 0.7206], ["Ge", 0.9117, 0.7042, 0.8553], ["O", 0.3976, 0.4318, 0.7987], ["O", 0.0324, 0.6323, 0.8004], ["Ge", 0.8112, 0.3607, 0.8603], ["Ga", 0.51, 0.8384, 0.6315], ["Ga", 0.846, 0.5221, 0.8067], ["O", 0.5133, 0.7301, 0.7115], ["O", 0.0105, 0.012, 0.7216], ["O", 0.3884, 0.656, 0.6193], ["Ga", 0.0037, 0.2766, 0.8788], ["O", 0.4493, 0.9598, 0.6191], ["Ge", 0.4596, 0.8287, 0.8418], ["Ge", 0.1416, 0.7409, 0.6934], ["O", 0.0635, 0.6433, 0.6646], ["Ge", 0.9484, 0.3373, 0.941], ["Ge", 0.4521, 0.4618, 0.764], ["O", 0.7832, 0.4683, 0.7702], ["O", 0.8226, 0.6308, 0.9612], ["O", 0.5111, 0.5379, 0.9627], ["O", 0.3031, 0.1268, 0.6171], ["Ga", 0.789, 0.0083, 0.9393], ["O", 0.198, 0.8274, 0.9632], ["Ga", 0.2978, 0.974, 0.6383], ["O", 0.2679, 0.0981, 0.9626], ["O", 0.6714, 0.9257, 0.7568], ["O", 0.2854, 0.0585, 0.8647], ["O", 0.2207, 0.3559, 0.6205], ["Ga", 0.6969, 0.7814, 0.8812], ["Ga", 0.135, 0.6278, 0.8803], ["O", 0.841, 0.5367, 0.8742], ["O", 0.3122, 0.8782, 0.6727], ["Ge", 0.645, 0.3226, 0.7527], ["O", 0.4533, 0.1439, 0.9203], ["Ga", 0.9377, 0.801, 0.7222], ["O", 0.007, 0.4428, 0.8679], ["O", 0.8369, 0.6605, 0.6194], ["O", 0.4881, 0.0429, 0.9646], ["Ga", 0.6648, 0.5266, 0.6372], ["O", 0.8206, 0.6513, 0.8247], ["O", 0.0491, 0.6505, 0.914], ["Ge", 0.3692, 0.2117, 0.6801], ["O", 0.4081, 0.2958, 0.8843], ["O", 0.5861, 0.6036, 0.8658], ["O", 0.1607, 0.102, 0.9134], ["O", 0.3028, 0.5382, 0.6715], ["O", 0.1897, 0.3056, 0.9619], ["Ge", 0.1535, 0.6069, 0.7815], ["O", 0.1384, 0.8889, 0.7092], ["O", 0.8205, 0.1297, 0.7152], ["O", 0.348, 0.3317, 0.6606], ["O", 0.9741, 0.0219, 0.9601], ["Ga", 0.336, 0.5603, 0.7084], ["O", 0.7757, 0.9467, 0.9033], ["O", 0.024, 0.1666, 0.6636], ["O", 0.8111, 0.3011, 0.6702], ["Ga", 0.8298, 0.3314, 0.6335], ["O", 0.5115, 0.0315, 0.8738], ["Ge", 0.4577, 0.1504, 0.882], ["O", 0.7371, 0.5117, 0.6696], ["O", 0.149, 0.8243, 0.6184], ["O", 0.7908, 0.3614, 0.825], ["Ga", 0.2344, 0.912, 0.8394], ["O", 0.1272, 0.9176, 0.8116], ["Ga", 0.2153, 0.1753, 0.8783], ["Ga", 0.8625, 0.5486, 0.9144], ["Ga", 0.374, 0.5936, 0.8838], ["Ga", 0.9356, 0.5673, 0.7457], ["O", 0.5177, 0.9954, 0.7167], ["Ga", 0.5845, 0.4537, 0.8798], ["Ge", 0.4332, 0.8538, 0.6948], ["O", 0.6078, 0.6189, 0.763], ["O", 0.3204, 0.8626, 0.9186], ["Ge", 0.6743, 0.0567, 0.7366], ["O", 0.0628, 0.5131, 0.7519], ["O", 0.674, 0.0773, 0.9242], ["O", 0.5302, 0.2223, 0.6788], ["O", 0.545, 0.858, 0.6682], ["O", 0.3086, 0.4687, 0.854], ["O", 0.6843, 0.3572, 0.6193], ["O", 0.3262, 0.7172, 0.8656], ["Ga", 0.6538, 0.7654, 0.6816], ["O", 0.3356, 0.4627, 0.7386], ["O", 0.2049, 0.5121, 0.8014], ["Ge", 0.7059, 0.3577, 0.6849], ["O", 0.5222, 0.6878, 0.9088], ["O", 0.8482, 0.1862, 0.9634], ["O", 0.8121, 0.9289, 0.6706], ["O", 0.6198, 0.8822, 0.8602], ["O", 0.6873, 0.8909, 0.6178], ["O", 0.2712, 0.7051, 0.7095], ["Ge", 0.3515, 0.5323, 0.8202], ["Ga", 0.174, 0.1795, 0.6394], ["O", 0.5003, 0.475, 0.6169], ["O", 0.6255, 0.3302, 0.9637], ["Ge", 0.3325, 0.9831, 0.9432], ["O", 0.6291, 0.3091, 0.8728], ["O", 0.0931, 0.7495, 0.8581], ["O", 0.8376, 0.1783, 0.6193], ["O", 0.3458, 0.6776, 0.9612], ["O", 0.8163, 0.3647, 0.9258], ["O", 0.6636, 0.8497, 0.9615], ["O", 0.876, 0.8063, 0.8764], ["O", 0.653, 0.1725, 0.7589], ["O", 0.2238, 0.5654, 0.9077], ["O", 0.2452, 0.7866, 0.771], ["Ge", 0.1438, 0.1458, 0.9461], ["Ga", 0.6702, 0.032, 0.8862], ["O", 0.2147, 0.0217, 0.761], ["Ge", 0.1853, 0.048, 0.7275], ["O", 0.3861, 0.9133, 0.8247], ["Ga", 0.5052, 0.693, 0.9455], ["O", 0.6797, 0.5157, 0.9143], ["O", 0.0452, 0.4876, 0.9618], ["Ga", 0.8647, 0.0383, 0.6381], ["O", 0.9638, 0.6452, 0.7111], ["O", 0.23, 0.0625, 0.6643], ["O", 0.3142, 0.2047, 0.7143]]}, "definitions": "The barrier for holes is the channel's valence edge less the insulator's, and that for electrons is the insulator's conduction edge less the channel's. By our own rule, the glass's valence edge passes over one filled level for every 20 anions, which in oxides usually puts it 0.2 to 0.7 eV under the highest, and with nitrogen can put it further. Its conduction edge passes over up to as many empty levels that are spread over fewer than ten atoms.", "run_times": ["r²SCAN and HSE06 on the channel's crystal (4 atoms): 11 s on 16 vCPUs (Intel Xeon).", "melt, quench and vibrations of the glass with PET-MAD, 6 runs (116 atoms): 2,116 to 2,447 s each on 4 vCPUs (AMD EPYC).", "r²SCAN relaxation of the glass in the DFT code, 6 runs (116 atoms): 174 to 456 s each on 16 vCPUs (AMD EPYC, Intel Xeon).", "levels of the glass in the DFT code, once with HSE06 and twice with dielectric-dependent PBE0, 6 runs (116 atoms): 401 to 1,393 s each on 16 vCPUs (AMD EPYC).", "melt and quench of the insulator on the channel with PET-MAD, 10 runs (304 atoms): 1,415 to 4,714 s each on 16 vCPUs (AMD EPYC).", "r²SCAN relaxation of the stack in the DFT code, 10 runs (394 atoms): 307 to 777 s each on 16 vCPUs (AMD EPYC, Intel Xeon)."]}